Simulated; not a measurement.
{"defect": "In in place of Al", "place": "1.4 Å into the amorphous Al₂O₃ from interface 1, bixbyite In₂O₃(001) under amorphous Al₂O₃", "stack": "amorphous Al₂O₃ on bixbyite In₂O₃(001)", "series": ["In on the Al site of amorphous Al₂O₃ in a stack of amorphous Al₂O₃ on bixbyite In₂O₃(001), by its depth at interface 1, bixbyite In₂O₃(001) under amorphous Al₂O₃"], "model": "The clean cell has 230 atoms and is 10.2 × 10.2 Å in the plane. It repeats 15 Å of bixbyite In₂O₃ and 12 Å of amorphous Al₂O₃, with no vacuum. The periodic stack has 15 Å of bixbyite In₂O₃(001), at its own lattice, and 12 Å of amorphous Al₂O₃, with two abrupt interfaces and no hydrogen. The glass was melted and quenched between the crystal's faces, with springs to keep the crystal whole, on the learned potential NEP89, and then annealed on the learned potential PET-MAD, while a restraint kept the layers from polarising along the normal. This one was chosen from 8 that r²SCAN relaxed, by their energies, gaps, built-in fields and odd coordinations. r²SCAN aged it by keeping whichever of 140 local disturbances lowered it, and relaxed its atoms and its period. It is one model of many possible local structures. The disorder of so small a cell leaves a built-in field of about 0.5 V/nm in the film, in HSE06, which shifts its levels with depth.", "method": "Plane-wave PAW DFT in our DFT code, with waves that fade out about a cutoff of 510 eV and end at 561, the one k-point (¼, ¼, ¼) and 0.01 eV of Gaussian smearing. The meta-GGA r²SCAN and the screened hybrid HSE06 each relaxed all the atoms, at a fixed lattice. The learned potential PET-MAD, which knows no charge, relaxed 44 starts near this site and proposed 10 forms. Rough neutral single points, and then the relaxed states' orbitals, suggested which charges could be stable with the Fermi level between about -0.2 and 4.2 eV on HSE06's scale below. No charge past ±4 was tried, nor past ±2 in a cell that differs from the clean one only by an O atom or an added H. r²SCAN relaxed the likeliest forms, and some that were built by rule, with the charge 0 or −1. In each charge that it held, it also relaxed any new form among the lowest two that another learned potential found from those forms and 32 or more distortions. That search had two rounds, whose starts and forms are counted together, repeats included. The second had more and other distortions, and handed up to twice as many forms to r²SCAN. HSE06 relaxed the lowest of them and further starts, with the charge 0 or −1. Each charge's lowest state was then solved again, in every functional, with a free spin and a search for lower electronic states. A charge counts only if it stays at the defect. Its periodic images are removed by this study's own solution of Komsa and Pasquarello's model, with a Gaussian charge and a fitted dipole between layers of calculated permittivity, lined up at the far atoms. As a check, HSE06 relaxed each state again in a cell of twice the area, without that search. A layer's band edges are calculated apart, in the same functional on a k-mesh, and lined up by the potential at its inner atoms. They are the bulk material's, and lack a thin layer's confinement, though a monolayer's are those of the lone sheet. A crystal's have r²SCAN's shift from spin–orbit coupling, which nothing else has, and a glass's lie in the tails of its bands. No energy has vibrations or temperature.", "known_errors": "Against 10 measured levels of dangling bonds at Si and SiC under SiO₂, HSE06 was 0.58 eV off on average (28% of the gap). That failed our check, as it did no better between like cases than predicting no change. On Si its +1/0 levels were on average 0.31 eV too low (28%), and its 0/−1 levels 0.13 eV too high (12%). On SiC those of a C adatom over a second-layer C, which may not be the measured centre, were 2.01 eV too high (62%). Against 46 measured levels of main-group defects in bulk crystals, placed in the middle of such stacks' channels, HSE06 gave a value for 43, and was 0.13 eV off on average (7% of the gap). That missed our marks, but beat predicting no change between like cases. Against 24 measured levels of transition metals placed likewise, HSE06 was 0.18 eV off on average (13% of the gap). That passed our check. Against 9 measured levels in insulators, which are less surely assigned, HSE06 gave a value for 7, and was 0.54 eV off on average (8% of the insulator's calculated gap), mostly too low. That missed our marks, but beat predicting no change between like cases. Against 36 measured valence offsets at insulators, HSE06 was 0.73 eV off on average (36% of their size), mostly too low. That missed our marks, but beat predicting no change between like cases. HSE06's isotropic hyperfine couplings were a median of 22% from 9 measured ones. That missed our marks, but beat predicting no change between like cases. A 4×4 k-mesh moved r²SCAN's formation energies of seven defects by up to 0.03 eV (about 1%) in a stack on Si that is 12 Å wide, and a Si vacancy's by 0.18 eV (about 5%) in one of 11 Å. The search for forms had one round unless the method says two, and it can miss a lower one, above all in a glass. After one round, a harder search put some charge over 0.1 eV lower in r²SCAN in 18 of 70 random defects, by 0.55 eV on average (19% of those formation energies) and up to 1.3. After two, a third round did so in 8 of 50 others, by 0.47 eV on average (23% of those formation energies) and up to 1.0. A state with fewer than two unpaired electrons had our DFT code's light search for lower electronic states, and its standard one lowered none of 180 such states. In 139 defects, VASP's r²SCAN levels on the same structures differed by 0.02 eV on average (0.8% of the first layer's HSE06 gap).", "notes": ["A cell of twice the area moves HSE06's energy of charge 0 by +0.39 eV, so the values aren't converged to better than that.", "In a cell of twice the area, charge 0 relaxed to other bonds, which is part of its change there.", "None of the other charges that were tried gave HSE06 a deep level in that range. This cell can't show a shallow level.", "The defect may have further levels in its own layer's wider gap, since a charge whose orbital lies in the bands of bixbyite In₂O₃ can't be kept on it here."], "conventions": "Edges, levels and orbitals count from each functional's own valence edge of bixbyite In₂O₃, where that layer comes nearest to the defect. A formation energy has the Fermi level there, and exchanges atoms with tetragonal In and fcc Al. A solid element has its r²SCAN structure, a dense k-mesh, and no spin unless it's Cr, Mn, Fe, Co or Ni. A hybrid's energy for a metal is a doubtful zero, as the program often warned there of an unstable state, and its search lowered Co and Ni by 0.1 to 0.3 eV an atom. Atoms keep their numbers in the clean stack. The near atoms' places count from the defect's centre, with z across the layers. Each is at its periodic image nearest that, so a bond may cross the cell's edge. An IAO charge is an atom's charge in our DFT code's intrinsic atomic orbitals.", "the_site_in_the_clean_stack_in_HSE06": {"atoms": [{"atom": "Al127", "bonds_angstrom": ["O 1.730", "O 1.767", "O 1.789", "O 1.836"], "bond_angles_degrees": [97.5, 98.8, 105.2, 109.7, 112.7, 128.6], "iao_charge": 1.31}]}, "band_edges_eV": {"HSE06": {"bixbyite In₂O₃": {"valence": 0.0, "conduction": 2.6}, "amorphous Al₂O₃": {"valence": -0.12, "conduction": 5.32}}, "HISS": {"bixbyite In₂O₃": {"valence": 0.0, "conduction": 3.55}, "amorphous Al₂O₃": {"valence": -0.2, "conduction": 6.31}}, "TASK": {"bixbyite In₂O₃": {"valence": 0.0, "conduction": 2.67}, "amorphous Al₂O₃": {"valence": -0.07, "conduction": 6.05}}, "r²SCAN": {"bixbyite In₂O₃": {"valence": 0.0, "conduction": 1.67}, "amorphous Al₂O₃": {"valence": 0.0, "conduction": 4.37}}, "G₀W₀ from HSE06, in the bulk crystal, on HSE06's scale, with no like correction to the defect's levels": {"known_error": "G₀W₀'s edges aren't shown to be better than the hybrids'. It has no vertex terms or vibrations, its gap of Si is 1.41 eV, or 26% over the 1.12 measured at room temperature, and a start from r²SCAN made seven crystals' gaps 6 to 15% narrower.", "bixbyite In₂O₃": {"valence": -0.86, "conduction": 2.54}}}, "lowest held charges as the Fermi level rises through the gap of bixbyite In₂O₃": {"HSE06": ["0"], "HISS": ["0"], "TASK": ["0"], "r²SCAN": ["0"]}, "charge_states": [{"charge": "0", "formation_energy_eV": {"HSE06": 4.08, "HISS": 4.15, "r²SCAN": 3.89}, "in_HSE06": {"net_spin_moment_mu_B": 0, "atoms": [{"atom": "In231", "bonds_angstrom": {"O188": 1.998, "O216": 2.044, "O118": 2.249, "O180": 2.269, "O194": 2.311}, "iao_charge": 1.27}, {"atom": "Al121", "bonds_angstrom": {"O180": 1.737, "O119": 1.747, "O117": 1.783, "O194": 1.795}, "bond_angles_degrees": [99.7, 104.8, 107.1, 107.7, 112.9, 122.2], "iao_charge": 1.28, "iao_charge_in_the_clean_stack": 1.29}, {"atom": "O188", "bonds_angstrom": {"Al138": 1.7, "In231": 1.998}, "bond_angles_degrees": [124.2], "iao_charge": -0.89, "iao_charge_in_the_clean_stack": -0.88}, {"atom": "Al128", "bonds_angstrom": {"O221": 1.768, "O196": 1.795, "O213": 1.806, "O228": 1.819}, "bond_angles_degrees": [94.4, 99.1, 101.4, 102.4, 129.6, 134.9], "iao_charge": 1.36, "iao_charge_in_the_clean_stack": 1.32}, {"atom": "O204", "bonds_angstrom": {"Al150": 1.789, "Al157": 1.883, "Al139": 2.012}, "bond_angles_degrees": [91.1, 97.7, 166.0], "iao_charge": -0.9, "iao_charge_in_the_clean_stack": -0.88}, {"atom": "Al133", "bonds_angstrom": {"O180": 1.844, "O217": 1.895, "O165": 1.933, "O210": 1.944, "O230": 1.953, "O221": 2.038}, "iao_charge": 1.3, "iao_charge_in_the_clean_stack": 1.32}, {"atom": "O196", "bonds_angstrom": {"Al158": 1.765, "Al128": 1.795, "Al150": 2.04}, "bond_angles_degrees": [102.5, 117.5, 139.9], "iao_charge": -0.89, "iao_charge_in_the_clean_stack": -0.88}, {"atom": "Al150", "bonds_angstrom": {"O204": 1.789, "O222": 1.857, "O198": 1.866, "O210": 1.875, "O196": 2.04}, "iao_charge": 1.28, "iao_charge_in_the_clean_stack": 1.28}], "new_bonds_angstrom": {"O116–Al160": 2.08, "O118–In231": 2.25, "Al133–O230": 1.95, "Al139–O204": 2.01, "Al140–O216": 2.2, "O180–In231": 2.27, "O188–In231": 2.0, "O194–In231": 2.31, "O216–In231": 2.04}, "broken_bonds_angstrom": {"Al121–O188": 3.29, "Al128–O204": 2.87, "Al133–O196": 3.07, "Al150–O165": 2.44, "Al156–O180": 3.57, "Al161–O230": 2.43}, "largest_move_of_a_host_atom_angstrom": {"within 5 Å": 0.98, "beyond": 0.87}, "included_correction_for_periodic_images_eV": -0.02, "near_atoms_angstrom": {"In231": [0.0, 0.0, 0.0], "O188": [-0.39, -1.77, 0.83], "O216": [0.83, 1.49, -1.13], "O118": [1.09, -1.29, -1.48], "O180": [-1.83, 0.71, 1.14], "O194": [-1.78, -0.5, -1.38], "O116": [2.31, -0.15, 1.08], "Al121": [-2.88, 0.15, -0.13], "O230": [0.45, 1.21, 2.79], "Al159": [2.02, 1.26, 2.05], "O224": [1.55, 2.6, 1.02], "In47": [2.31, 0.35, -2.25], "Al130": [1.6, -2.78, -0.55], "Al138": [-1.33, -1.99, 2.23], "In45": [-0.62, -2.15, -2.54], "Al133": [-1.5, 1.23, 2.88], "O210": [-1.27, -0.64, 3.38], "O117": [-3.62, 1.49, -1.05], "O217": [-1.3, 3.04, 2.37], "O119": [-4.13, -1.03, 0.16], "O165": [-1.04, 1.28, 4.75], "O221": [-3.25, 2.03, 3.55], "Al150": [-1.88, -0.99, 5.12], "O198": [-0.05, -1.21, 5.47], "Al158": [-4.38, -1.57, 3.12], "O196": [-3.66, -0.45, 4.28], "O222": [-2.42, -2.77, 5.16], "Al128": [-3.92, 1.19, 4.96], "O213": [4.53, 1.07, 5.52], "O204": [-2.66, -0.71, 6.7], "O228": [-3.14, 2.18, 6.27], "Al157": [-3.62, -2.33, 6.55], "Al139": [-3.09, -0.32, 8.63]}}, "change of HSE06's formation energy in a cell of twice the area, eV": 0.39, "higher_forms_without_the_electronic_search": {"HSE06": [{"eV_higher": 0.07, "net_spin_moment_mu_B": 0, "new_bonds_angstrom": {"O116–In231": 2.16, "O118–In231": 2.1, "Al133–O230": 2.07, "Al139–O204": 2.01, "Al140–O216": 2.15, "O188–In231": 2.02, "O194–In231": 2.32, "O216–In231": 2.01}, "broken_bonds_angstrom": {"Al128–O204": 2.75, "Al133–O196": 2.99}}], "r²SCAN": [{"eV_higher": 0.08, "net_spin_moment_mu_B": 0, "new_bonds_angstrom": {"O116–In231": 2.17, "O118–In231": 2.11, "Al133–O230": 2.07, "Al139–O204": 2.0, "Al140–O216": 2.15, "O188–In231": 2.02, "O194–In231": 2.33, "O216–In231": 2.01}, "broken_bonds_angstrom": {"Al128–O204": 2.8, "Al133–O196": 3.0}}, {"eV_higher": 0.19, "net_spin_moment_mu_B": 0, "new_bonds_angstrom": {"O116–In231": 2.18, "O118–In231": 2.2, "Al133–O230": 1.88, "Al139–O204": 1.97, "Al140–O216": 2.07, "Al159–O191": 1.91, "O188–In231": 2.05, "O216–In231": 2.03, "O230–In231": 2.31}, "broken_bonds_angstrom": {"Al128–O204": 2.96, "Al131–O191": 3.34, "Al133–O196": 3.14, "Al150–O165": 2.6, "Al161–O230": 2.61}}, {"eV_higher": 0.63, "net_spin_moment_mu_B": 0, "new_bonds_angstrom": {"O116–In231": 2.11, "O118–In231": 2.31, "Al133–O230": 1.9, "Al139–O204": 2.0, "Al140–O216": 2.12, "Al159–O171": 1.81, "O188–In231": 2.06, "O216–In231": 2.04, "O230–In231": 2.31}, "broken_bonds_angstrom": {"Al128–O204": 2.92, "Al131–O191": 2.46, "Al133–O196": 3.02, "Al150–O165": 2.49, "Al159–O230": 3.01, "Al164–O171": 2.73}}]}}], "to_add_to_HSE06's_formation_energies_eV": {"with In from bixbyite In₂O₃ that is in equilibrium with the element O": 4.08, "with Al from amorphous Al₂O₃ that is in equilibrium with the element O": -7.49}, "charges_tried_and_not_held": {"HSE06": {"−1": "an electron lay in the stack's own empty states, wholly or in part"}, "r²SCAN": {"−1": "an electron lay in the stack's own empty states, wholly or in part"}}, "agreement_of_the_functionals": {"formation_energies_of_one_sign": "1 of 1"}, "run_times": ["r²SCAN relaxation in our DFT code (230 atoms): 73 s on 16 vCPUs (AMD EPYC).", "search of the defect's forms with the learned potential PET-MAD, 2 runs (230 atoms): 167 to 293 s each on 16 vCPUs (AMD EPYC).", "r²SCAN single point with a search for lower states in our DFT code (230 atoms): 100 s on 16 vCPUs (AMD EPYC).", "r²SCAN rough single points on the proposed forms in our DFT code, 2 runs (230 atoms): 37 to 119 s each on 16 vCPUs (AMD EPYC 9755).", "r²SCAN relaxation in our DFT code, 11 runs (230 atoms): 10 to 13 s each on one H100.", "relaxations with a learned potential, and not DFT, 2 runs (230 atoms): 7 to 18 s each on one shared H100.", "r²SCAN single point with a search for lower states in our DFT code, 2 runs (230 atoms): 11 s each on one H100.", "HSE06 relaxation in our DFT code (230 atoms): 186 s on 16 vCPUs (AMD EPYC).", "HSE06 single point with a search for lower states in our DFT code (230 atoms): 371 s on 32 vCPUs (AMD EPYC).", "HSE06 relaxation in our DFT code, 4 runs (230 to 460 atoms): 14 to 35 s each on one H100.", "HSE06 single point with a search for lower states in our DFT code (230 atoms): 29 s on one H100.", "HISS single point with a search for lower states in our DFT code (230 atoms): 43 s on one H100.", "HISS single point with a search for lower states in our DFT code (230 atoms): 462 s on 32 vCPUs (AMD EPYC).", "TASK single point with a search for lower states in our DFT code (230 atoms): 13 s on one H100.", "TASK single point with a search for lower states in our DFT code (230 atoms): 94 s on 16 vCPUs (AMD EPYC).", "HSE06 relaxation in our DFT code (460 atoms): 26 s on one H200."]}